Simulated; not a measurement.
{"formula": "Th2(CN2)N2", "space_group": "I4/mmm", "property": "refractive index and optical absorption", "method": {"name": "r²SCAN by independent particles, moved to HSE06's gap, without excitons, local fields, phonons or spin–orbit coupling", "program": "dft", "known_error": "In our tests on 54 crystals with direct gaps over 1.2 eV, it missed the refractive index measured below the gap by 3% on average, while Abbe numbers were about a quarter too high, and absorption near the edge was often only half the measured."}, "notes": ["Local fields, which are strong in a molecule or a molecular ion, would lower the index most along its bonds, and can halve the birefringence.", "The onsets share the error of HSE06's gap. In our tests on 150 semiconductors to which it gave 1 to 4 eV, HSE06 missed the measured gap by 0.3 eV on average, and was up to about 1 eV too narrow in ionic ones.", "Coordinates of k are in the reciprocal axes of the conventional cell.", "The remaining notes are on the crystal's structure and ground state.", "The gap in r²SCAN is typically 20 to 30% too narrow, by our tests."], "caution": "Some of these results are doubtful; see the notes after them.", "structure": {"cell": {"a": 3.887, "c": 15.275}, "sites": [["Th", "4e", 0, 0, 0.3303], ["C", "2a", 0, 0, 0], ["N", "4d", 0, 0.5, 0.25], ["N", "4e", 0, 0, 0.081]], "relaxed_in": "r²SCAN", "starting_structure": "a calculated one from the Alexandria database"}, "values": {"refractive_index_at_long_wavelengths": 2.34, "electronic_permittivity": 5.49, "refractive_index_at_589_nm": 2.45, "refractive_index_at_589_nm_by_polarisation": {"across c": 2.35, "along c": 2.62}, "birefringence_at_long_wavelengths": 0.243, "birefringence_at_589_nm": 0.27, "abbe_number": null, "onset_of_direct_absorption_at_1_per_μm_eV": 2.88, "onset_above_band_gap_eV": 0.72, "onset_of_direct_absorption_at_10_per_μm_eV": 4.56, "direct_absorption_at_589_nm_per_μm": 0, "efficiency_of_an_ideal_solar_cell_0.5_μm_thick_by_direct_absorption_percent": 6.0}, "ground_state": {"method": "r²SCAN", "program": "dft", "energy_above_hull_meV_per_atom": 150, "magnetic_order": "none"}, "notes_on_the_results": {"notes": ["Every transition is moved up by 0.60 eV, which makes the least direct gap 2.35 eV, as in HSE06. The band gap in HSE06 is 2.16 eV, and without phonons nothing is absorbed between the two.", "The transition across r²SCAN's least direct gap, at the zone-boundary point k = (0, 0, 1), is forbidden or nearly so: its Kane energy 2|p|²/m is under 0.01 eV. The first transition at that point whose mean Kane energy is 1 eV or more lies 2.46 eV higher.", "Direct absorption that is under 1 per μm, but can still matter in a thick piece, begins at the least direct gap of 2.35 eV.", "Some polarisation reaches 1 per μm at 2.84 eV, and at 3.01 eV all of them do, a spread of 0.17 eV. By axis, it is first reached at 2.84 eV across c and 3.01 eV along c.", "Up to 9 eV, the mean ε₂, smoothed by 0.1 eV, has peaks of 9.5 at 5.6 eV and 8.7 at 6.9 eV.", "The mean index rises by 0.0942 from 656 to 486 nm, for an Abbe number of 15.4, which doesn't count, since the crystal absorbs at or near those wavelengths.", "Sunlight (AM1.5G) offers 11.4 mA/cm² above the band gap of 2.16 eV, of which a film 500 nm thick on a mirror, with no reflection at its front, absorbs 3.6 by direct transitions. With only the radiative loss of a perfect absorber with that gap, a film's efficiency would be 6.0%.", "Spin–orbit coupling, which is left out, narrows the least direct gap by 0.12 eV, and may move the onsets by as much.", "The remaining notes are on the crystal's structure and ground state.", "The crystal lies 150 meV per atom above another structure of this formula, one from our own calculations in space group P-3m1."]}, "run_times": {"this_property": ["HSE06 single point with band energies (7 atoms, 72 k-points, bands at 1 k-point): 9 s on 16 vCPUs (AMD EPYC).", "r²SCAN single point with independent-particle optics (7 atoms, 147 k-points, 73 bands, k·p interpolation between the k-points): 34 s on 4 vCPUs (Intel Xeon).", "r²SCAN single point with independent-particle optics (7 atoms, 147 k-points, 1 k-point for the optics, 36 empty bands): 9 s on 4 vCPUs (Intel Xeon).", "Together these used 5.3 vCPU-minutes."]}}